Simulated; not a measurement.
{"formula": "MgPd3Au3", "space_group": "P6_3/m", "property": "optical response and colour of a metal", "method": {"name": "r²SCAN", "program": "dft", "known_error": "In our tests on 21 metals, its reflectance near 633 nm missed the measured one by 4 percentage points in the median, but by 19 to 28 in copper, TiN and AuAl₂, and in an earlier test by 38 in VN."}, "notes": ["The spectrum is that of independent particles, without local fields or spin–orbit coupling. The free electrons' damping isn't calculated, but taken as 0.1 eV. The transitions between bands are smeared by 0.1 eV, and their lifetimes, which would smooth peaks and dips, are left out.", "A reflectance is a flat surface's at normal incidence, and the colour is that of its mirror reflection in daylight. They and ε are means over polarisations. The film is free-standing and has that mean ε, and the sunlight is AM1.5G. The sphere is far smaller than the wavelength, and a value for a range is a mean over photon energy.", "r²SCAN puts the filled d bands of Au too high, so any transitions from them begin too low, in a true metal by some tenths of an eV.", "The lowest plasmon is taken as the first energy at which ε₁ rises through zero with an ε₂ under 2, or under 5 if that zero is sharp."], "values": {"unscreened_plasma_energy_of_free_electrons_eV": 4.72, "least_unscreened_plasma_energy_over_polarisations_eV": 4.02, "polarisation_of_plasmon_and_onset": "along c", "lowest_plasmon_eV": null, "interband_onset_eV": null, "reflectance_percent": {"450 nm": 54, "550 nm": 59, "633 nm": 62, "650 nm": 63}, "permittivity_at_633_nm": {"ε1": -8.3, "ε2": 17}, "interband_ε2": {"0.5 eV": 98, "0.75 eV": 52, "1 eV": 30, "1.25 eV": 24, "1.5 eV": 22, "2 eV": 16, "3 eV": 9.1, "5 eV": 5.1}, "plasmonic_quality_−ε1/ε2_at_633_nm": 0.49, "colour_CIELAB": {"L*": 82, "a*": 1, "b*": 5, "C*": 5}, "sunlight_absorbed_by_an_opaque_piece_percent": 34, "daylight_through_a_10_nm_film_percent": 29, "width_of_hyperbolic_range_eV": 0.0, "absorption_of_a_small_sphere_in_water_um2_per_um3": {"400 to 700 nm": 22, "700 to 1350 nm": 5.1}, "mean_interband_ε2_from_800_to_2500_nm": 40}, "structure": {"cell": {"a": 7.472, "c": 4.71}, "sites": [["Mg", "2c", "1/3", "2/3", 0.25], ["Pd", "6h", 0.4732, 0.0931, 0.25], ["Au", "6h", 0.0473, 0.8009, 0.25]], "relaxed_in": "r²SCAN", "starting_structure": "a calculated one from the Alexandria database"}, "ground_state": {"method": "r²SCAN", "program": "dft", "energy_above_hull_meV_per_atom": 41, "magnetic_order": "none"}, "notes_on_the_results": {"notes": ["The free electrons' plasma energy is 4.72 eV (4.0 across c and 5.9 along c). The plasmon is given for light polarised along c, where the crystal conducts best. That polarisation's ε₁ first rises through zero at 6.12 eV, but with an ε₂ of 3.4 that is too damped to count as a plasmon. With such a loss a zero counts only if its width is under a fifth of its energy, and this one's width is 2.87 eV. That polarisation has no plasmon up to 24 eV.", "For light polarised along c, the ε₂ of the transitions between bands is already over 1 at 0.3 eV, the lowest energy that is looked at, so no onset is given.", "At 633 nm, depending on the polarisation, it reflects 64% across c and 58% along c, a contrast of 6 points.", "The absorption of a small sphere of it in water has no strong, clear peak between 0.5 and 5 eV, but rises to 84 μm² per μm³ by 5 eV. The sphere's plasmon needs ε₁ near −3.5 and a small ε₂.", "From 6.46 eV to 6.97 eV, ε₁ is negative for one polarisation and positive for another. But to count as hyperbolic it has to be larger in size than ε₂ in both, and no such range is 0.05 eV wide. Within that stretch it comes nearest at 6.76 eV, where ε is 0.40 + 3.5i across c and −0.22 + 3.4i along c."]}, "run_times": {"this_property": ["r²SCAN single point with independent-particle optics (14 atoms, 324 k-points, 222 bands, k·p interpolation between the k-points): 3.9 min on 4 vCPUs (Intel Xeon)."]}}